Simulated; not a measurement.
{"formula": "TaRuPt2", "space_group": "I4/mmm", "property": "electric field gradients and quadrupole couplings", "method": {"name": "r²SCAN", "program": "dft", "known_error": "These runs use the DFT code's usual PAW data, as the ground state did."}, "notes": ["The gradients are for atoms at rest. Vzz is the tensor's principal value of largest size. A coupling is the size of eQVzz/h, for the isotope's tabulated quadrupole moment Q (Stone, IAEA, INDC(NDS)-0833, 2021).", "Spin–orbit coupling is left out, which can move the gradients at and beside Ta and Pt. In our tests it moved some heavy elements' by next to nothing, and Bi's in Bi₂Se₃ by over half.", "We haven't compared a gradient at Pt with measurement, so the known error doesn't cover it.", "The gradients are those of the magnetic state, whose order, uneven filling of the orbitals or slight distortion can give a site a gradient or an asymmetry that the structure's symmetry forbids. Where it makes a site's atoms differ, the largest is given. An NQR line leaves out the hyperfine field of that order, which would split it.", "The remaining notes are on the crystal's structure and ground state.", "The magnetic orders were compared without spin–orbit coupling, which is strong on Ru, and can change which is lowest.", "r²SCAN can give a metal moments that are too large, or that the real one lacks, and can choose the wrong order."], "caution": "Some of these results are doubtful; see the notes after them.", "structure": {"cell": {"a": 3.869, "c": 8.137}, "sites": [["Ta", "2a", 0, 0, 0], ["Ru", "2b", 0, 0, 0.5], ["Pt", "4d", 0, 0.5, 0.25]], "relaxed_in": "r²SCAN", "starting_structure": "a calculated one from the Alexandria database"}, "values": {"sites": {"Ta": {"Vzz_1e21_V_per_m2": -4.61, "asymmetry": 0.0, "isotope": "181Ta", "quadrupole_coupling_size_MHz": 353, "highest_NQR_line_MHz": 75.7}, "Ru": {"Vzz_1e21_V_per_m2": -8.95, "asymmetry": 0.0, "isotope": "101Ru", "quadrupole_coupling_size_MHz": 99.6, "highest_NQR_line_MHz": 29.9}, "Pt": {"Vzz_1e21_V_per_m2": -5.44, "asymmetry": 0.0, "Vzz_axis": "along c"}}}, "ground_state": {"method": "r²SCAN", "program": "dft", "energy_above_hull_meV_per_atom": 79, "magnetic_order": "ferromagnetic"}, "notes_on_the_results": {"notes": ["By Löwdin's projections in the DFT code, Pt's d orbitals hold 8.84 electrons, and dxy + dx²−y² − (dxz + dyz)/2 − dz² is +0.01, with z along the axis of Vzz. These counts move charge from anions to cations, so they compare only between sites with like neighbours, and to about 0.03 electron. A positive imbalance makes Vzz more positive, but uneven p orbitals, which aren't counted, often outweigh it.", "The gradient at Pt is what is left of large parts that cancel.", "At Ta and Ru, a coarser mesh of k-points may change the gradient by up to a quarter, or by 0.04 × 10²¹ V/m² where it is small."]}, "run_times": {"this_property": ["r²SCAN single point with electric field gradients (4 atoms, 18,000 k-points, spin-polarised): 62 s on 16 vCPUs (Intel Xeon).", "r²SCAN single point with electric field gradients on a coarser k-mesh as a check (4 atoms, 6,615 k-points, spin-polarised): 1.7 min on 4 vCPUs (Intel Xeon).", "r²SCAN single point (4 atoms, 3,456 k-points, spin-polarised): 2.4 min on 4 vCPUs (Intel Xeon).", "Together these used 33 vCPU-minutes."]}}